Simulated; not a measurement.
{"formula": "ScPt3", "space_group": "Pm-3m", "property": "an error bar on a formation energy", "method": {"name": "BEEF-vdW's ensemble, starting from the crystal as relaxed in r²SCAN", "program": "VASP 6.6.1", "settings": {"compare": "elements"}, "run_in": "BEEF-vdW", "as_run": ["Energies in BEEF-vdW, by VASP. Each spread is one standard deviation over its ensemble of functionals, with the structures and densities held.", "The crystal was relaxed again in BEEF-vdW, without spin, as its ground state had no moments, and its volume grew by 3.8%."], "by_quantity": ["formation energy: BEEF-vdW, with its ensemble's spread"], "in_general": "The crystal, its elements and competing phases are relaxed in BEEF-vdW, a trained functional with an ensemble of variants (Wellendorff et al., 2012). Of our 124 nonmagnetic compounds, 65% had a measured enthalpy within one spread. BEEF-vdW's formation enthalpies were 0.18 eV per atom too shallow for insulators, 0.12 for carbides, nitrides and borides, and about right for intermetallics. The spread misses errors that all variants share, as in NiO. VASP gives the energies, their parts, forces and stresses, and ASE makes the ensemble's members from the parts. Our own scripts step the structures to their minima, take differences between phases, and work out the members' spread and shares."}, "notes": ["Energies in BEEF-vdW, by VASP. Each spread is one standard deviation over its ensemble of functionals, with the structures and densities held.", "It wasn't set against any competing phase."], "values": {"formation_energy_in_BEEF-vdW_in_eV_per_atom": -1.028, "spread_of_the_formation_energy_over_BEEF-vdW's_ensemble_in_eV_per_atom": 0.081}, "structure": {"cell": {"a": 3.978}, "sites": [["Sc", "1a", 0, 0, 0], ["Pt", "3c", 0, 0.5, 0.5]], "relaxed_in": "r²SCAN", "starting_structure": "a measured one from the Crystallography Open Database"}, "notes_on_the_results": {"notes": ["The crystal was relaxed again in BEEF-vdW, without spin, as its ground state had no moments, and its volume grew by 3.8%.", "Formation energy: −1.028 eV per atom, with a spread of 0.081, from hcp Sc (space group P6_3/mmc, ferromagnetic in BEEF-vdW, unlike the real metal) and fcc Pt (space group Fm-3m, ferromagnetic in BEEF-vdW, unlike the real metal)."], "on_the_method": {"uncertainty_of_the_calculation": {"formation energy": "0.08 eV per atom"}}}, "run_times": {"this_calculation": ["VASP, BEEF-vdW single point (4 atoms, 5×5×5 k-mesh, light settings): 16 s on 16 vCPUs (AMD EPYC).", "The learned potential PET-OMat, finite-difference Hessian to precondition DFT's relaxation, 2 runs (4 atoms): 9 s each on 4 vCPUs (AMD EPYC).", "VASP, BEEF-vdW relaxation, 2 runs (4 atoms): 60 s (500 k-points, 4 steps) and 2.0 min (13×13×13 k-mesh, 3 steps) on 16 vCPUs.", "VASP, BEEF-vdW single point with its error ensemble, 3 runs: from 28 s (1 atom, 19×19×19 k-mesh, spin-polarised) to 95 s (2 atoms, 2,560 k-points, spin-polarised) on 16 vCPUs, summing to 2.7 min.", "Together these used 96 vCPU-minutes."]}}